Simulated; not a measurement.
{"formula": "LiMn2F7", "space_group": "C2/c", "property": "band gap", "method": {"name": "HSE06, without phonons or spin–orbit coupling", "program": "dft", "known_error": "In our tests on 44 magnetic insulators of 3d metals, HSE06 missed the measured gap, mostly an edge of absorption, by 0.7 eV on average, and was usually too wide."}, "notes": ["Those differ slightly, which adds to the error of any difference between the runs, and can by itself fail a check.", "The least direct gap is taken within one spin.", "HSE06's band edges were sought on its k-mesh, at points where the ground state's bands lie at or near their edges, and where its own levels pointed to a narrower gap. So a place that symmetry doesn't fix is usually taken from those bands, and is only rough.", "Excitations within a partly filled d shell can absorb light far below this gap.", "Coordinates of k are in the reciprocal axes of the conventional cell.", "The remaining notes are on the crystal's structure and ground state.", "r²SCAN+U can choose the wrong magnetic order, or give one to a crystal that really has none."], "caution": "The crystal's structure or ground state is in some doubt; see the notes after the results.", "structure": {"cell": {"a": 16.83, "b": 4.736, "c": 5.66, "beta": 86.51}, "sites": [["Li", "4c", 0.25, 0.25, 0], ["Mn", "8f", 0.1047, 0.2427, 0.7083], ["F", "4e", 0, 0.5993, 0.25], ["F", "8f", 0.0721, 0.0568, 0.3941], ["F", "8f", 0.1403, 0.4462, 1.0284], ["F", "8f", 0.2062, 0.0974, 0.699]], "relaxed_in": "r²SCAN+U (U = 1.7 eV on Mn)", "starting_structure": "a calculated one from the Materials Project"}, "values": {"band_gap_eV": 3.31, "gap_type": "indirect", "valence_top_at": "zone-boundary point k = (1, 0, 0)", "conduction_bottom_at": "near k = (0, 0.43, 0)", "least_direct_gap_eV": 3.43, "least_direct_gap_at": "zone-boundary point k = (1, 0, 0)", "sizes_of_the_largest_moments_within_atomic_spheres_μB": {"Mn": 3.29}}, "ground_state": {"method": "r²SCAN+U", "program": "dft", "energy_above_hull_meV_per_atom": 12, "band_gap_eV": 1.56, "magnetic_order": "ferromagnetic", "kind_of_order_is_decided_in_this_method": false}, "notes_on_the_results": {"notes": ["Both edges belong to the majority spin.", "The remaining notes are on the crystal's structure and ground state.", "The magnetic order is undecided, since the lowest states are too close to rank with confidence.", "The gap depends on the order: in r²SCAN+U and on the same k-points, another state, with opposed spins and no net moment, has a gap that is 0.05 eV wider.", "The search for the ground state also went on from the structure and moments of another calculation of this crystal, which had ended lower than its usual starts, and whose times aren't counted here. That calculation began from its own structure, in space group C2/c, which may have been a measured one."]}, "run_times": {"this_property": ["HSE06 single point with band energies (20 atoms, 36 k-points, bands at 4 k-points, spin-polarised): 54 s on 16 vCPUs (Intel Xeon).", "PBEsol+U single point (20 atoms, 15 k-points, spin-polarised): 10 s on 4 vCPUs (Intel Xeon).", "PBEsol+U single point (20 atoms, 15 k-points, spin-polarised): 5 s on 16 vCPUs (Intel Xeon).", "PBEsol+U search for the lowest filling of the orbitals (20 atoms, 15 k-points, spin-polarised, light settings): 16 s on 4 vCPUs (Intel Xeon).", "HSE06 single point with band energies (20 atoms, 36 k-points, bands at 4 k-points, spin-polarised): 11 min on 16 vCPUs (Intel Xeon).", "Together these used 3.1 vCPU-hours."]}}